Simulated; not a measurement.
{"material": "amorphous Y₀.₇B₀.₃O₁.₅ on 4H-SiC", "family": "amorphous insulators on GaN and silicon carbide", "design": {"channel": "4H-SiC", "host": "Y", "guest": "B", "share": 0.3, "nitrogen": 0}, "what": "one periodic stack of amorphous Y₀.₇B₀.₃O₁.₅ and 4H-SiC(0001), with two interfaces", "formula": "Y28B12C120H24O72Si120", "method": "Quenched from the melt with the learned potential PET-MAD, and partly relaxed in r²SCAN with the channel's inner planes held. The barriers use this stack's line-up, HSE06 edges for the channel, and dielectric-dependent PBE0 edges for the vibrating glass. The channel is two mirrored halves, whose backs are capped with hydrogen and face each other across a gap.", "check_against_measurements": {"summary": "Barriers for holes were compared with 18 photoemission values from three groups, mostly of simple oxides on GaN. A change of insulator within one group's values was 0.63 eV off, against 1.03 eV for predicting no change, but among the metal oxides alone it was hardly better than predicting no change. Barriers for electrons failed the same check (1.6 eV off, no better than no change), and oxynitrides, the interface's own dipole and the other properties are unchecked.", "properties": {"barrier for holes": {"bar": "missed, with an error in a change of 0.63 eV, where 0.5 was allowed and predicting no change gives 1.03", "least_change_taken_as_resolved": "0.65 eV"}}, "failed": {"barrier for electrons": "an error in a change of 1.63 eV, against a bar of 0.50 and 1.60 for predicting no change"}}, "known_limit": "Against 12 measured cases on GaN and SiC, ten of this method's conduction edges were within about 0.8 eV, as often high as low. MgO's was about 3 eV too low, and that of an oxide of Al and Ti 1.5 eV too high. So a change in the barrier for electrons between insulators was no better than predicting none.", "caveats": ["By our own rule, a cell is partly crystallised if its cations' strongest Bragg peak is over half a perfect crystal's. Glassy ones have 0.15 to 0.4 of it, and some lie between.", "The hybrid's gaps of these glasses can miss those of real films by about 2 eV either way. Silica's is 9.9 eV against a measured 8.9 (Afanas'ev and Stesmans, 2000), and MgO's barriers on GaN are 2.3 eV for holes and 0.1 for electrons, against a measured 1.2 and 2.8 (Supardan and colleagues, 2019)."], "quench_ps": 13.8, "partly_crystallised": false, "strongest_bragg_peak_of_the_cations": 0.272, "barriers_ev": {"electrons": 1.563, "holes": 1.792}, "r2scan_gap_at_one_k_point_ev": 1.629, "largest_force_left_ev_angstrom": 0.039, "structure_from_learned_potential": {"lattice_angstrom": [[9.228, 5.328, 0.0], [-9.228, 5.328, 0.0], [0.0, 0.0, 45.283]], "sites_fractional": [["Si", 0.9976, 0.4959, 0.6079], ["Si", 0.1665, 0.833, 0.5973], ["Si", 0.0063, 0.0082, 0.6065], ["Si", 0.1689, 0.3361, 0.6062], ["Si", 0.3371, 0.6668, 0.6073], ["Si", 0.3343, 0.1691, 0.6056], ["Si", 0.5038, 0.4969, 0.6028], ["Si", 0.6678, 0.8319, 0.6067], ["Si", 0.4999, 0.9987, 0.6062], ["Si", 0.6654, 0.3351, 0.6036], ["Si", 0.8342, 0.6671, 0.6064], ["Si", 0.8311, 0.1635, 0.6071], ["C", 0.1669, 0.6642, 0.5928], ["C", 0.3343, 0.0006, 0.5914], ["C", 0.1698, 0.1704, 0.5911], ["C", 0.3369, 0.5021, 0.5919], ["C", 0.5009, 0.8333, 0.5923], ["C", 0.4999, 0.3309, 0.5896], ["C", 0.669, 0.667, 0.5912], ["C", 0.8346, 0.9993, 0.5922], ["C", 0.6656, 0.1668, 0.5922], ["C", 0.8352, 0.5009, 0.5919], ["C", 0.0003, 0.8358, 0.592], ["C", 0.9991, 0.3323, 0.5926], ["Si", 0.1667, 0.6652, 0.5494], ["Si", 0.3341, 0.0008, 0.5489], ["Si", 0.1669, 0.1678, 0.5498], ["Si", 0.3341, 0.5006, 0.5499], ["Si", 0.5005, 0.8331, 0.5502], ["Si", 0.4997, 0.3329, 0.5487], ["Si", 0.6671, 0.667, 0.5497], ["Si", 0.8336, 0.0003, 0.5503], ["Si", 0.6669, 0.1666, 0.55], ["Si", 0.8336, 0.4998, 0.5499], ["Si", 0.9991, 0.8339, 0.5492], ["Si", 0.9992, 0.3325, 0.5505], ["C", 0.1667, 0.5, 0.5358], ["C", 0.3333, 0.8333, 0.5358], ["C", 0.1667, 1.0, 0.5358], ["C", 0.3333, 0.3333, 0.5358], ["C", 0.5, 0.6667, 0.5358], ["C", 0.5, 0.1667, 0.5358], ["C", 0.6667, 0.5, 0.5358], ["C", 0.8333, 0.8333, 0.5358], ["C", 0.6667, 1.0, 0.5358], ["C", 0.8333, 0.3333, 0.5358], ["C", 0.0, 0.6667, 0.5358], ["C", 0.0, 0.1667, 0.5358], ["Si", 0.1667, 0.5, 0.494], ["Si", 0.3333, 0.8333, 0.494], ["Si", 0.1667, 1.0, 0.494], ["Si", 0.3333, 0.3333, 0.494], ["Si", 0.5, 0.6667, 0.494], ["Si", 0.5, 0.1667, 0.494], ["Si", 0.6667, 0.5, 0.494], ["Si", 0.8333, 0.8333, 0.494], ["Si", 0.6667, 1.0, 0.494], ["Si", 0.8333, 0.3333, 0.494], ["Si", 0.0, 0.6667, 0.494], ["Si", 0.0, 0.1667, 0.494], ["C", 0.1667, 0.6667, 0.48], ["C", 0.3333, 0.0, 0.48], ["C", 0.1667, 0.1667, 0.48], ["C", 0.3333, 0.5, 0.48], ["C", 0.5, 0.8333, 0.48], ["C", 0.5, 0.3333, 0.48], ["C", 0.6667, 0.6667, 0.48], ["C", 0.8333, 0.0, 0.48], ["C", 0.6667, 0.1667, 0.48], ["C", 0.8333, 0.5, 0.48], ["C", 0.0, 0.8333, 0.48], ["C", 0.0, 0.3333, 0.48], ["Si", 0.1667, 0.6667, 0.4384], ["Si", 0.3333, 0.0, 0.4384], ["Si", 0.1667, 0.1667, 0.4384], ["Si", 0.3333, 0.5, 0.4384], ["Si", 0.5, 0.8333, 0.4384], ["Si", 0.5, 0.3333, 0.4384], ["Si", 0.6667, 0.6667, 0.4384], ["Si", 0.8333, 0.0, 0.4384], ["Si", 0.6667, 0.1667, 0.4384], ["Si", 0.8333, 0.5, 0.4384], ["Si", 0.0, 0.8333, 0.4384], ["Si", 0.0, 0.3333, 0.4384], ["C", 1.0, 0.5, 0.4246], ["C", 0.1667, 0.8333, 0.4246], ["C", 0.0, 0.0, 0.4246], ["C", 0.1667, 0.3333, 0.4246], ["C", 0.3333, 0.6667, 0.4246], ["C", 0.3333, 0.1667, 0.4246], ["C", 0.5, 0.5, 0.4246], ["C", 0.6667, 0.8333, 0.4246], ["C", 0.5, 1.0, 0.4246], ["C", 0.6667, 0.3333, 0.4246], ["C", 0.8333, 0.6667, 0.4246], ["C", 0.8333, 0.1667, 0.4246], ["Si", 1.0, 0.5, 0.3828], ["Si", 0.1667, 0.8333, 0.3828], ["Si", 0.0, 0.0, 0.3828], ["Si", 0.1667, 0.3333, 0.3828], ["Si", 0.3333, 0.6667, 0.3828], ["Si", 0.3333, 0.1667, 0.3828], ["Si", 0.5, 0.5, 0.3828], ["Si", 0.6667, 0.8333, 0.3828], ["Si", 0.5, 1.0, 0.3828], ["Si", 0.6667, 0.3333, 0.3828], ["Si", 0.8333, 0.6667, 0.3828], ["Si", 0.8333, 0.1667, 0.3828], ["C", 0.1667, 0.6667, 0.3688], ["C", 0.3333, 0.0, 0.3688], ["C", 0.1667, 0.1667, 0.3688], ["C", 0.3333, 0.5, 0.3688], ["C", 0.5, 0.8333, 0.3688], ["C", 0.5, 0.3333, 0.3688], ["C", 0.6667, 0.6667, 0.3688], ["C", 0.8333, 0.0, 0.3688], ["C", 0.6667, 0.1667, 0.3688], ["C", 0.8333, 0.5, 0.3688], ["C", 0.0, 0.8333, 0.3688], ["C", 0.0, 0.3333, 0.3688], ["H", 0.1667, 0.6667, 0.3452], ["H", 0.3333, 0.0, 0.3452], ["H", 0.1667, 0.1667, 0.3452], ["H", 0.3333, 0.5, 0.3452], ["H", 0.5, 0.8333, 0.3452], ["H", 0.5, 0.3333, 0.3452], ["H", 0.6667, 0.6667, 0.3452], ["H", 0.8333, 0.0, 0.3452], ["H", 0.6667, 0.1667, 0.3452], ["H", 0.8333, 0.5, 0.3452], ["H", 0.0, 0.8333, 0.3452], ["H", 0.0, 0.3333, 0.3452], ["Si", 0.0062, 0.5053, 0.0006], ["Si", 0.1678, 0.8347, 0.9996], ["Si", 0.0018, 0.0079, 0.9992], ["Si", 0.1681, 0.3282, 1.0], ["Si", 0.3302, 0.6648, 0.0012], ["Si", 0.3355, 0.1632, 0.9999], ["Si", 0.5028, 0.5044, 0.9986], ["Si", 0.6677, 0.8373, 0.9983], ["Si", 0.5013, 0.0001, 0.0001], ["Si", 0.669, 0.3349, 0.0003], ["Si", 0.8354, 0.6714, 0.9977], ["Si", 0.8285, 0.1729, 0.9994], ["C", 0.1678, 0.669, 0.0149], ["C", 0.3342, 0.9983, 0.0143], ["C", 0.1694, 0.1663, 0.0144], ["C", 0.3327, 0.4985, 0.0131], ["C", 0.4991, 0.8311, 0.0134], ["C", 0.502, 0.3361, 0.0127], ["C", 0.6687, 0.6703, 0.0127], ["C", 0.8332, 0.0058, 0.0124], ["C", 0.6656, 0.1686, 0.0148], ["C", 0.8369, 0.5035, 0.0127], ["C", 0.001, 0.8385, 0.0124], ["C", 0.0016, 0.3345, 0.0125], ["Si", 0.1669, 0.6674, 0.0562], ["Si", 0.3333, 0.9996, 0.0556], ["Si", 0.1671, 0.1662, 0.0558], ["Si", 0.3333, 0.4995, 0.0554], ["Si", 0.4998, 0.8327, 0.0554], ["Si", 0.5004, 0.334, 0.0551], ["Si", 0.6671, 0.6674, 0.0549], ["Si", 0.8331, 0.0009, 0.055], ["Si", 0.6664, 0.1669, 0.056], ["Si", 0.834, 0.501, 0.0552], ["Si", 0.0001, 0.8346, 0.0549], ["Si", 0.0001, 0.3332, 0.0553], ["C", 0.1667, 0.5, 0.0694], ["C", 0.3333, 0.8333, 0.0694], ["C", 0.1667, 1.0, 0.0694], ["C", 0.3333, 0.3333, 0.0694], ["C", 0.5, 0.6667, 0.0694], ["C", 0.5, 0.1667, 0.0694], ["C", 0.6667, 0.5, 0.0694], ["C", 0.8333, 0.8333, 0.0694], ["C", 0.6667, 1.0, 0.0694], ["C", 0.8333, 0.3333, 0.0694], ["C", 0.0, 0.6667, 0.0694], ["C", 0.0, 0.1667, 0.0694], ["Si", 0.1667, 0.5, 0.1112], ["Si", 0.3333, 0.8333, 0.1112], ["Si", 0.1667, 1.0, 0.1112], ["Si", 0.3333, 0.3333, 0.1112], ["Si", 0.5, 0.6667, 0.1112], ["Si", 0.5, 0.1667, 0.1112], ["Si", 0.6667, 0.5, 0.1112], ["Si", 0.8333, 0.8333, 0.1112], ["Si", 0.6667, 1.0, 0.1112], ["Si", 0.8333, 0.3333, 0.1112], ["Si", 0.0, 0.6667, 0.1112], ["Si", 0.0, 0.1667, 0.1112], ["C", 0.1667, 0.6667, 0.1251], ["C", 0.3333, 0.0, 0.1251], ["C", 0.1667, 0.1667, 0.1251], ["C", 0.3333, 0.5, 0.1251], ["C", 0.5, 0.8333, 0.1251], ["C", 0.5, 0.3333, 0.1251], ["C", 0.6667, 0.6667, 0.1251], ["C", 0.8333, 0.0, 0.1251], ["C", 0.6667, 0.1667, 0.1251], ["C", 0.8333, 0.5, 0.1251], ["C", 0.0, 0.8333, 0.1251], ["C", 0.0, 0.3333, 0.1251], ["Si", 0.1667, 0.6667, 0.1668], ["Si", 0.3333, 0.0, 0.1668], ["Si", 0.1667, 0.1667, 0.1668], ["Si", 0.3333, 0.5, 0.1668], ["Si", 0.5, 0.8333, 0.1668], ["Si", 0.5, 0.3333, 0.1668], ["Si", 0.6667, 0.6667, 0.1668], ["Si", 0.8333, 0.0, 0.1668], ["Si", 0.6667, 0.1667, 0.1668], ["Si", 0.8333, 0.5, 0.1668], ["Si", 0.0, 0.8333, 0.1668], ["Si", 0.0, 0.3333, 0.1668], ["C", 1.0, 0.5, 0.1806], ["C", 0.1667, 0.8333, 0.1806], ["C", 0.0, 0.0, 0.1806], ["C", 0.1667, 0.3333, 0.1806], ["C", 0.3333, 0.6667, 0.1806], ["C", 0.3333, 0.1667, 0.1806], ["C", 0.5, 0.5, 0.1806], ["C", 0.6667, 0.8333, 0.1806], ["C", 0.5, 1.0, 0.1806], ["C", 0.6667, 0.3333, 0.1806], ["C", 0.8333, 0.6667, 0.1806], ["C", 0.8333, 0.1667, 0.1806], ["Si", 1.0, 0.5, 0.2224], ["Si", 0.1667, 0.8333, 0.2224], ["Si", 0.0, 0.0, 0.2224], ["Si", 0.1667, 0.3333, 0.2224], ["Si", 0.3333, 0.6667, 0.2224], ["Si", 0.3333, 0.1667, 0.2224], ["Si", 0.5, 0.5, 0.2224], ["Si", 0.6667, 0.8333, 0.2224], ["Si", 0.5, 1.0, 0.2224], ["Si", 0.6667, 0.3333, 0.2224], ["Si", 0.8333, 0.6667, 0.2224], ["Si", 0.8333, 0.1667, 0.2224], ["C", 0.1667, 0.6667, 0.2363], ["C", 0.3333, 0.0, 0.2363], ["C", 0.1667, 0.1667, 0.2363], ["C", 0.3333, 0.5, 0.2363], ["C", 0.5, 0.8333, 0.2363], ["C", 0.5, 0.3333, 0.2363], ["C", 0.6667, 0.6667, 0.2363], ["C", 0.8333, 0.0, 0.2363], ["C", 0.6667, 0.1667, 0.2363], ["C", 0.8333, 0.5, 0.2363], ["C", 0.0, 0.8333, 0.2363], ["C", 0.0, 0.3333, 0.2363], ["H", 0.1667, 0.6667, 0.26], ["H", 0.3333, 0.0, 0.26], ["H", 0.1667, 0.1667, 0.26], ["H", 0.3333, 0.5, 0.26], ["H", 0.5, 0.8333, 0.26], ["H", 0.5, 0.3333, 0.26], ["H", 0.6667, 0.6667, 0.26], ["H", 0.8333, 0.0, 0.26], ["H", 0.6667, 0.1667, 0.26], ["H", 0.8333, 0.5, 0.26], ["H", 0.0, 0.8333, 0.26], ["H", 0.0, 0.3333, 0.26], ["O", 0.8605, 0.1407, 0.794], ["Y", 0.7316, 0.023, 0.9237], ["O", 0.3314, 0.7744, 0.8106], ["O", 0.9217, 0.9268, 0.8676], ["O", 0.1724, 0.6386, 0.9208], ["Y", 0.631, 0.126, 0.7999], ["O", 0.6808, 0.2238, 0.7547], ["O", 0.1696, 0.8205, 0.9637], ["O", 0.5216, 0.4814, 0.6394], ["Y", 0.8811, 0.0729, 0.8417], ["O", 0.4725, 0.0109, 0.7061], ["O", 0.0007, 0.4981, 0.6437], ["Y", 0.3751, 0.066, 0.7425], ["O", 0.4049, 0.7194, 0.6999], ["B", 0.8354, 0.0116, 0.7815], ["O", 0.2487, 0.6117, 0.8727], ["O", 0.3922, 0.054, 0.7895], ["B", 0.8277, 0.8142, 0.8849], ["B", 0.1025, 0.167, 0.9478], ["O", 0.9809, 0.9169, 0.7045], ["O", 0.8104, 0.1478, 0.6427], ["O", 0.3859, 0.455, 0.8], ["Y", 0.8928, 0.2332, 0.7317], ["O", 0.3894, 0.2898, 0.8572], ["B", 0.8598, 0.6354, 0.7992], ["O", 0.817, 0.8976, 0.7986], ["O", 0.9968, 0.6803, 0.7897], ["Y", 0.5165, 0.6877, 0.929], ["O", 0.7337, 0.0577, 0.7025], ["Y", 0.1914, 0.0688, 0.8748], ["O", 0.8381, 0.6856, 0.8814], ["O", 0.6792, 0.329, 0.9637], ["Y", 0.8474, 0.9812, 0.6748], ["O", 0.4351, 0.3016, 0.7493], ["Y", 0.4477, 0.8377, 0.8585], ["O", 0.6991, 0.7858, 0.7034], ["O", 0.1667, 0.3028, 0.9633], ["Y", 0.0953, 0.6572, 0.7441], ["O", 0.1226, 0.897, 0.743], ["O", 0.5024, 0.8798, 0.908], ["O", 0.3342, 0.6645, 0.6434], ["Y", 0.5998, 0.6745, 0.8022], ["O", 0.6209, 0.457, 0.6842], ["B", 0.1713, 0.6031, 0.9506], ["O", 0.1148, 0.4569, 0.737], ["Y", 0.351, 0.4602, 0.748], ["O", 0.8287, 0.9999, 0.7512], ["Y", 0.5692, 0.8723, 0.7307], ["Y", 0.3439, 0.4694, 0.856], ["B", 0.9104, 0.6959, 0.8535], ["O", 0.4093, 0.1673, 0.9058], ["O", 0.4975, 0.5116, 0.9626], ["O", 0.1794, 0.3488, 0.6417], ["Y", 0.3864, 0.2465, 0.8096], ["O", 0.0373, 0.5249, 0.9635], ["O", 0.5216, 0.6877, 0.8448], ["B", 0.5962, 0.4258, 0.6553], ["O", 0.008, 0.0403, 0.9626], ["O", 0.8197, 0.6481, 0.8284], ["Y", 0.8907, 0.5708, 0.6785], ["O", 0.3048, 0.6464, 0.9635], ["O", 0.8098, 0.1934, 0.9625], ["O", 0.3328, 0.1501, 0.9644], ["O", 0.8731, 0.6149, 0.7265], ["O", 0.4088, 0.4998, 0.9029], ["Y", 0.6761, 0.4104, 0.7392], ["Y", 0.8262, 0.7831, 0.7416], ["O", 0.8426, 0.6762, 0.9623], ["Y", 0.2112, 0.2054, 0.6737], ["O", 0.1195, 0.6716, 0.694], ["O", 0.3442, 0.1753, 0.6408], ["O", 0.8389, 0.6694, 0.6417], ["O", 0.1435, 0.9029, 0.9088], ["O", 0.1438, 0.176, 0.9196], ["B", 0.4009, 0.8206, 0.7844], ["O", 0.5558, 0.6582, 0.7523], ["B", 0.0189, 0.282, 0.8835], ["O", 0.0601, 0.4079, 0.8998], ["B", 0.1635, 0.55, 0.8958], ["O", 0.6672, 0.849, 0.9625], ["O", 0.4883, 0.997, 0.642], ["Y", 0.1911, 0.8779, 0.8162], ["O", 0.5511, 0.8865, 0.783], ["Y", 0.3299, 0.8397, 0.6759], ["O", 0.5122, 0.0037, 0.9649], ["O", 0.2375, 0.049, 0.7022], ["B", 0.1108, 0.9527, 0.7161], ["Y", 0.3522, 0.9742, 0.9314], ["O", 0.7442, 0.5866, 0.7797], ["O", 0.0505, 0.7445, 0.8527], ["Y", 0.9895, 0.7131, 0.9269], ["Y", 0.3813, 0.3228, 0.9307], ["O", 0.7359, 0.8182, 0.9049], ["O", 0.6903, 0.2112, 0.9194], ["O", 0.3322, 0.4296, 0.6969], ["O", 0.6574, 0.0497, 0.846], ["Y", 0.5231, 0.6343, 0.6764], ["O", 0.1677, 0.0651, 0.8244], ["O", 0.6649, 0.8213, 0.6425], ["O", 0.3313, 0.8041, 0.7573], ["O", 0.3596, 0.9927, 0.8561], ["Y", 0.6564, 0.165, 0.6749], ["Y", 0.149, 0.4674, 0.6827], ["O", 0.8901, 0.1607, 0.8891], ["O", 0.0221, 0.0236, 0.6419], ["O", 0.0957, 0.2779, 0.8593], ["O", 0.8142, 0.3558, 0.7014], ["Y", 0.5542, 0.1993, 0.8687], ["B", 0.7212, 0.2467, 0.9478], ["O", 0.6033, 0.282, 0.8239], ["O", 0.6554, 0.3494, 0.641], ["O", 0.0275, 0.2227, 0.6944]]}, "structure_after_r2scan": {"lattice_angstrom": [[9.228, 5.328, 0.0], [-9.228, 5.328, 0.0], [0.0, 0.0, 45.283]], "sites_fractional": [["Si", 0.9965, 0.4963, 0.6072], ["Si", 0.1653, 0.8322, 0.5972], ["Si", 0.0047, 0.0061, 0.6067], ["Si", 0.1661, 0.3337, 0.6065], ["Si", 0.3359, 0.6669, 0.6072], ["Si", 0.3336, 0.1678, 0.6056], ["Si", 0.5035, 0.4949, 0.6038], ["Si", 0.6655, 0.8299, 0.6065], ["Si", 0.4991, 0.9974, 0.6068], ["Si", 0.6654, 0.3337, 0.6032], ["Si", 0.8326, 0.665, 0.6064], ["Si", 0.8301, 0.1621, 0.6074], ["C", 0.1662, 0.6639, 0.5924], ["C", 0.3336, 0.9996, 0.5916], ["C", 0.1685, 0.169, 0.5914], ["C", 0.3359, 0.5002, 0.5927], ["C", 0.4999, 0.8327, 0.5921], ["C", 0.4994, 0.3301, 0.5898], ["C", 0.667, 0.6649, 0.5915], ["C", 0.8334, 0.9979, 0.5924], ["C", 0.6649, 0.1653, 0.5923], ["C", 0.834, 0.4998, 0.5915], ["C", 0.9989, 0.8343, 0.5919], ["C", 0.998, 0.3314, 0.5926], ["Si", 0.1667, 0.6655, 0.5493], ["Si", 0.334, 0.0005, 0.549], ["Si", 0.1667, 0.1677, 0.55], ["Si", 0.3343, 0.5003, 0.5503], ["Si", 0.5004, 0.8332, 0.5503], ["Si", 0.4995, 0.3329, 0.5489], ["Si", 0.6666, 0.6662, 0.5499], ["Si", 0.8335, 0.0001, 0.5505], ["Si", 0.6667, 0.166, 0.5502], ["Si", 0.8333, 0.4995, 0.5499], ["Si", 0.9989, 0.8337, 0.5492], ["Si", 0.9988, 0.3321, 0.5506], ["C", 0.1667, 0.5, 0.5358], ["C", 0.3333, 0.8333, 0.5358], ["C", 0.1667, 1.0, 0.5358], ["C", 0.3333, 0.3333, 0.5358], ["C", 0.5, 0.6667, 0.5358], ["C", 0.5, 0.1667, 0.5358], ["C", 0.6667, 0.5, 0.5358], ["C", 0.8333, 0.8333, 0.5358], ["C", 0.6667, 1.0, 0.5358], ["C", 0.8333, 0.3333, 0.5358], ["C", 0.0, 0.6667, 0.5358], ["C", 0.0, 0.1667, 0.5358], ["Si", 0.1667, 0.5, 0.494], ["Si", 0.3333, 0.8333, 0.494], ["Si", 0.1667, 1.0, 0.494], ["Si", 0.3333, 0.3333, 0.494], ["Si", 0.5, 0.6667, 0.494], ["Si", 0.5, 0.1667, 0.494], ["Si", 0.6667, 0.5, 0.494], ["Si", 0.8333, 0.8333, 0.494], ["Si", 0.6667, 1.0, 0.494], ["Si", 0.8333, 0.3333, 0.494], ["Si", 0.0, 0.6667, 0.494], ["Si", 0.0, 0.1667, 0.494], ["C", 0.1667, 0.6667, 0.48], ["C", 0.3333, 0.0, 0.48], ["C", 0.1667, 0.1667, 0.48], ["C", 0.3333, 0.5, 0.48], ["C", 0.5, 0.8333, 0.48], ["C", 0.5, 0.3333, 0.48], ["C", 0.6667, 0.6667, 0.48], ["C", 0.8333, 0.0, 0.48], ["C", 0.6667, 0.1667, 0.48], ["C", 0.8333, 0.5, 0.48], ["C", 0.0, 0.8333, 0.48], ["C", 0.0, 0.3333, 0.48], ["Si", 0.1667, 0.6667, 0.4384], ["Si", 0.3333, 0.0, 0.4384], ["Si", 0.1667, 0.1667, 0.4384], ["Si", 0.3333, 0.5, 0.4384], ["Si", 0.5, 0.8333, 0.4384], ["Si", 0.5, 0.3333, 0.4384], ["Si", 0.6667, 0.6667, 0.4384], ["Si", 0.8333, 0.0, 0.4384], ["Si", 0.6667, 0.1667, 0.4384], ["Si", 0.8333, 0.5, 0.4384], ["Si", 0.0, 0.8333, 0.4384], ["Si", 0.0, 0.3333, 0.4384], ["C", 1.0, 0.5, 0.4246], ["C", 0.1667, 0.8333, 0.4246], ["C", 0.0, 0.0, 0.4246], ["C", 0.1667, 0.3333, 0.4246], ["C", 0.3333, 0.6667, 0.4246], ["C", 0.3333, 0.1667, 0.4246], ["C", 0.5, 0.5, 0.4246], ["C", 0.6667, 0.8333, 0.4246], ["C", 0.5, 1.0, 0.4246], ["C", 0.6667, 0.3333, 0.4246], ["C", 0.8333, 0.6667, 0.4246], ["C", 0.8333, 0.1667, 0.4246], ["Si", 1.0, 0.5, 0.3828], ["Si", 0.1667, 0.8333, 0.3828], ["Si", 0.0, 0.0, 0.3828], ["Si", 0.1667, 0.3333, 0.3828], ["Si", 0.3333, 0.6667, 0.3828], ["Si", 0.3333, 0.1667, 0.3828], ["Si", 0.5, 0.5, 0.3828], ["Si", 0.6667, 0.8333, 0.3828], ["Si", 0.5, 1.0, 0.3828], ["Si", 0.6667, 0.3333, 0.3828], ["Si", 0.8333, 0.6667, 0.3828], ["Si", 0.8333, 0.1667, 0.3828], ["C", 0.1667, 0.6667, 0.3688], ["C", 0.3333, 0.0, 0.3688], ["C", 0.1667, 0.1667, 0.3688], ["C", 0.3333, 0.5, 0.3688], ["C", 0.5, 0.8333, 0.3688], ["C", 0.5, 0.3333, 0.3688], ["C", 0.6667, 0.6667, 0.3688], ["C", 0.8333, 0.0, 0.3688], ["C", 0.6667, 0.1667, 0.3688], ["C", 0.8333, 0.5, 0.3688], ["C", 0.0, 0.8333, 0.3688], ["C", 0.0, 0.3333, 0.3688], ["H", 0.1667, 0.6667, 0.3452], ["H", 0.3333, 0.0, 0.3452], ["H", 0.1667, 0.1667, 0.3452], ["H", 0.3333, 0.5, 0.3452], ["H", 0.5, 0.8333, 0.3452], ["H", 0.5, 0.3333, 0.3452], ["H", 0.6667, 0.6667, 0.3452], ["H", 0.8333, 0.0, 0.3452], ["H", 0.6667, 0.1667, 0.3452], ["H", 0.8333, 0.5, 0.3452], ["H", 0.0, 0.8333, 0.3452], ["H", 0.0, 0.3333, 0.3452], ["Si", 0.0042, 0.5038, 0.0008], ["Si", 0.1667, 0.8338, 0.9996], ["Si", 0.0, 0.0064, 0.9994], ["Si", 0.1665, 0.3273, 0.0002], ["Si", 0.3286, 0.6637, 0.0013], ["Si", 0.3339, 0.1622, 0.9999], ["Si", 0.5011, 0.5032, 0.9986], ["Si", 0.6654, 0.8354, 0.9982], ["Si", 0.4997, 0.9991, 0.0002], ["Si", 0.6676, 0.334, 0.0006], ["Si", 0.834, 0.67, 0.9978], ["Si", 0.8269, 0.1711, 0.9997], ["C", 0.1664, 0.6681, 0.0149], ["C", 0.333, 0.9977, 0.0142], ["C", 0.168, 0.1654, 0.0145], ["C", 0.3314, 0.4977, 0.0132], ["C", 0.4976, 0.8302, 0.0134], ["C", 0.5005, 0.3352, 0.0127], ["C", 0.6674, 0.6691, 0.0126], ["C", 0.8314, 0.0039, 0.0124], ["C", 0.6643, 0.1674, 0.015], ["C", 0.8355, 0.5025, 0.0129], ["C", 0.9999, 0.8375, 0.0124], ["C", 0.0002, 0.3333, 0.0126], ["Si", 0.1668, 0.6673, 0.0561], ["Si", 0.333, 0.9993, 0.0555], ["Si", 0.1669, 0.166, 0.0557], ["Si", 0.3331, 0.4993, 0.0554], ["Si", 0.4993, 0.8324, 0.0553], ["Si", 0.5002, 0.3337, 0.055], ["Si", 0.6669, 0.6672, 0.0547], ["Si", 0.8326, 0.0005, 0.0549], ["Si", 0.666, 0.1665, 0.0559], ["Si", 0.8338, 0.5008, 0.0551], ["Si", 0.0, 0.8345, 0.0548], ["Si", 0.9998, 0.3329, 0.0553], ["C", 0.1667, 0.5, 0.0694], ["C", 0.3333, 0.8333, 0.0694], ["C", 0.1667, 1.0, 0.0694], ["C", 0.3333, 0.3333, 0.0694], ["C", 0.5, 0.6667, 0.0694], ["C", 0.5, 0.1667, 0.0694], ["C", 0.6667, 0.5, 0.0694], ["C", 0.8333, 0.8333, 0.0694], ["C", 0.6667, 1.0, 0.0694], ["C", 0.8333, 0.3333, 0.0694], ["C", 0.0, 0.6667, 0.0694], ["C", 0.0, 0.1667, 0.0694], ["Si", 0.1667, 0.5, 0.1112], ["Si", 0.3333, 0.8333, 0.1112], ["Si", 0.1667, 1.0, 0.1112], ["Si", 0.3333, 0.3333, 0.1112], ["Si", 0.5, 0.6667, 0.1112], ["Si", 0.5, 0.1667, 0.1112], ["Si", 0.6667, 0.5, 0.1112], ["Si", 0.8333, 0.8333, 0.1112], ["Si", 0.6667, 1.0, 0.1112], ["Si", 0.8333, 0.3333, 0.1112], ["Si", 0.0, 0.6667, 0.1112], ["Si", 0.0, 0.1667, 0.1112], ["C", 0.1667, 0.6667, 0.1251], ["C", 0.3333, 0.0, 0.1251], ["C", 0.1667, 0.1667, 0.1251], ["C", 0.3333, 0.5, 0.1251], ["C", 0.5, 0.8333, 0.1251], ["C", 0.5, 0.3333, 0.1251], ["C", 0.6667, 0.6667, 0.1251], ["C", 0.8333, 0.0, 0.1251], ["C", 0.6667, 0.1667, 0.1251], ["C", 0.8333, 0.5, 0.1251], ["C", 0.0, 0.8333, 0.1251], ["C", 0.0, 0.3333, 0.1251], ["Si", 0.1667, 0.6667, 0.1668], ["Si", 0.3333, 0.0, 0.1668], ["Si", 0.1667, 0.1667, 0.1668], ["Si", 0.3333, 0.5, 0.1668], ["Si", 0.5, 0.8333, 0.1668], ["Si", 0.5, 0.3333, 0.1668], ["Si", 0.6667, 0.6667, 0.1668], ["Si", 0.8333, 0.0, 0.1668], ["Si", 0.6667, 0.1667, 0.1668], ["Si", 0.8333, 0.5, 0.1668], ["Si", 0.0, 0.8333, 0.1668], ["Si", 0.0, 0.3333, 0.1668], ["C", 1.0, 0.5, 0.1806], ["C", 0.1667, 0.8333, 0.1806], ["C", 0.0, 0.0, 0.1806], ["C", 0.1667, 0.3333, 0.1806], ["C", 0.3333, 0.6667, 0.1806], ["C", 0.3333, 0.1667, 0.1806], ["C", 0.5, 0.5, 0.1806], ["C", 0.6667, 0.8333, 0.1806], ["C", 0.5, 1.0, 0.1806], ["C", 0.6667, 0.3333, 0.1806], ["C", 0.8333, 0.6667, 0.1806], ["C", 0.8333, 0.1667, 0.1806], ["Si", 1.0, 0.5, 0.2224], ["Si", 0.1667, 0.8333, 0.2224], ["Si", 0.0, 0.0, 0.2224], ["Si", 0.1667, 0.3333, 0.2224], ["Si", 0.3333, 0.6667, 0.2224], ["Si", 0.3333, 0.1667, 0.2224], ["Si", 0.5, 0.5, 0.2224], ["Si", 0.6667, 0.8333, 0.2224], ["Si", 0.5, 1.0, 0.2224], ["Si", 0.6667, 0.3333, 0.2224], ["Si", 0.8333, 0.6667, 0.2224], ["Si", 0.8333, 0.1667, 0.2224], ["C", 0.1667, 0.6667, 0.2363], ["C", 0.3333, 0.0, 0.2363], ["C", 0.1667, 0.1667, 0.2363], ["C", 0.3333, 0.5, 0.2363], ["C", 0.5, 0.8333, 0.2363], ["C", 0.5, 0.3333, 0.2363], ["C", 0.6667, 0.6667, 0.2363], ["C", 0.8333, 0.0, 0.2363], ["C", 0.6667, 0.1667, 0.2363], ["C", 0.8333, 0.5, 0.2363], ["C", 0.0, 0.8333, 0.2363], ["C", 0.0, 0.3333, 0.2363], ["H", 0.1667, 0.6667, 0.26], ["H", 0.3333, 0.0, 0.26], ["H", 0.1667, 0.1667, 0.26], ["H", 0.3333, 0.5, 0.26], ["H", 0.5, 0.8333, 0.26], ["H", 0.5, 0.3333, 0.26], ["H", 0.6667, 0.6667, 0.26], ["H", 0.8333, 0.0, 0.26], ["H", 0.6667, 0.1667, 0.26], ["H", 0.8333, 0.5, 0.26], ["H", 0.0, 0.8333, 0.26], ["H", 0.0, 0.3333, 0.26], ["O", 0.8494, 0.131, 0.7923], ["Y", 0.7231, 0.0182, 0.9241], ["O", 0.3213, 0.767, 0.8109], ["O", 0.9123, 0.9207, 0.8678], ["O", 0.1683, 0.6314, 0.9206], ["Y", 0.6176, 0.1164, 0.7983], ["O", 0.6906, 0.2345, 0.7542], ["O", 0.169, 0.8198, 0.9636], ["O", 0.5201, 0.4758, 0.6409], ["Y", 0.8691, 0.0646, 0.8412], ["O", 0.4643, 0.0125, 0.7074], ["O", 0.9987, 0.5019, 0.6429], ["Y", 0.3375, 0.0406, 0.7414], ["O", 0.3942, 0.7239, 0.7001], ["B", 0.8226, 0.998, 0.7815], ["O", 0.2393, 0.6037, 0.8722], ["O", 0.3767, 0.0419, 0.7881], ["B", 0.818, 0.8083, 0.8851], ["B", 0.0992, 0.1658, 0.948], ["O", 0.9485, 0.8555, 0.6985], ["O", 0.8107, 0.1462, 0.6431], ["O", 0.373, 0.4475, 0.8003], ["Y", 0.8873, 0.219, 0.733], ["O", 0.3775, 0.2801, 0.8557], ["B", 0.8465, 0.6296, 0.8004], ["O", 0.7985, 0.8888, 0.8005], ["O", 0.982, 0.6729, 0.7902], ["Y", 0.5089, 0.6828, 0.929], ["O", 0.7253, 0.0498, 0.7027], ["Y", 0.1811, 0.0663, 0.8751], ["O", 0.8304, 0.6807, 0.8824], ["O", 0.677, 0.327, 0.9641], ["Y", 0.8384, 0.9688, 0.6742], ["O", 0.4015, 0.2783, 0.7498], ["Y", 0.4378, 0.831, 0.8586], ["O", 0.6781, 0.7735, 0.7026], ["O", 0.165, 0.3015, 0.9634], ["Y", 0.073, 0.6344, 0.7444], ["O", 0.0898, 0.8753, 0.7404], ["O", 0.4946, 0.8762, 0.9078], ["O", 0.331, 0.6673, 0.6433], ["Y", 0.5807, 0.6683, 0.8013], ["O", 0.6072, 0.4179, 0.6854], ["B", 0.1679, 0.599, 0.9506], ["O", 0.1034, 0.4401, 0.739], ["Y", 0.3274, 0.4493, 0.7467], ["O", 0.8189, 0.9795, 0.7513], ["Y", 0.5589, 0.8665, 0.7299], ["Y", 0.3352, 0.4623, 0.8554], ["B", 0.9009, 0.687, 0.8546], ["O", 0.4037, 0.1668, 0.9049], ["O", 0.4941, 0.5091, 0.9625], ["O", 0.1688, 0.3395, 0.6423], ["Y", 0.3651, 0.2334, 0.808], ["O", 0.0347, 0.5229, 0.9638], ["O", 0.5116, 0.6822, 0.8447], ["B", 0.5868, 0.4085, 0.6559], ["O", 0.0055, 0.0392, 0.9628], ["O", 0.8094, 0.6406, 0.8297], ["Y", 0.8815, 0.5662, 0.679], ["O", 0.3016, 0.6438, 0.9635], ["O", 0.8065, 0.19, 0.9627], ["O", 0.3308, 0.1491, 0.9643], ["O", 0.8456, 0.5815, 0.7278], ["O", 0.4025, 0.4948, 0.9024], ["Y", 0.6454, 0.4004, 0.7447], ["Y", 0.8069, 0.7631, 0.7395], ["O", 0.8418, 0.6741, 0.9623], ["Y", 0.2108, 0.2006, 0.6738], ["O", 0.1065, 0.6632, 0.6954], ["O", 0.3452, 0.1741, 0.6409], ["O", 0.8357, 0.6655, 0.6418], ["O", 0.1401, 0.903, 0.9089], ["O", 0.1391, 0.1741, 0.9196], ["B", 0.3824, 0.8116, 0.7839], ["O", 0.5403, 0.6424, 0.7515], ["B", 0.0087, 0.2742, 0.8832], ["O", 0.0499, 0.4006, 0.8993], ["B", 0.1549, 0.5424, 0.8954], ["O", 0.6615, 0.8449, 0.9624], ["O", 0.4871, 0.996, 0.6427], ["Y", 0.1777, 0.8661, 0.8172], ["O", 0.5328, 0.8775, 0.781], ["Y", 0.3159, 0.8396, 0.6762], ["O", 0.5097, 0.0028, 0.9648], ["O", 0.2076, 0.005, 0.697], ["B", 0.0805, 0.9106, 0.7111], ["Y", 0.3505, 0.977, 0.9316], ["O", 0.7285, 0.5811, 0.7812], ["O", 0.04, 0.7303, 0.8539], ["Y", 0.989, 0.7123, 0.9274], ["Y", 0.3777, 0.3212, 0.9308], ["O", 0.7258, 0.8132, 0.9048], ["O", 0.6826, 0.2052, 0.9201], ["O", 0.317, 0.4249, 0.6967], ["O", 0.6452, 0.0449, 0.8445], ["Y", 0.4965, 0.6312, 0.6747], ["O", 0.1519, 0.0528, 0.8242], ["O", 0.6582, 0.817, 0.6423], ["O", 0.3045, 0.791, 0.7578], ["O", 0.3472, 0.9847, 0.8555], ["Y", 0.6573, 0.1664, 0.6754], ["Y", 0.1041, 0.4353, 0.6815], ["O", 0.8786, 0.1539, 0.8885], ["O", 0.0191, 0.0196, 0.6422], ["O", 0.0872, 0.2682, 0.8595], ["O", 0.8619, 0.3531, 0.6956], ["Y", 0.5392, 0.1931, 0.8664], ["B", 0.7166, 0.2423, 0.9484], ["O", 0.5858, 0.2726, 0.8208], ["O", 0.6551, 0.3441, 0.6404], ["O", 0.0227, 0.1917, 0.6969]]}, "definitions": "The barrier for holes is the channel's valence edge less the insulator's, and that for electrons is the insulator's conduction edge less the channel's. By our own rule, the glass's valence edge passes over one filled level for every 20 anions, which in oxides usually puts it 0.2 to 0.7 eV under the highest, and with nitrogen can put it further. Its conduction edge passes over up to as many empty levels that are spread over fewer than ten atoms.", "run_times": ["r²SCAN and HSE06 on the channel's crystal (8 atoms): 8 s on 16 vCPUs (Intel Xeon).", "melt, quench and vibrations of the glass with PET-MAD, 6 runs (100 atoms): 1,463 to 1,581 s each on 4 vCPUs (AMD EPYC).", "r²SCAN relaxation of the glass in the DFT code, 6 runs (100 atoms): 143 to 268 s each on 16 vCPUs (AMD EPYC).", "levels of the glass in the DFT code, once with HSE06 and twice with dielectric-dependent PBE0, 6 runs (100 atoms): 179 to 656 s each on 16 vCPUs (AMD EPYC, Intel Xeon).", "melt and quench of the insulator on the channel with PET-MAD, 10 runs (280 atoms): 1,084 to 1,749 s each on 16 vCPUs (AMD EPYC, Intel Xeon).", "r²SCAN relaxation of the stack in the DFT code, 10 runs (376 atoms): 214 to 684 s each on 16 vCPUs (AMD EPYC, Intel Xeon)."]}